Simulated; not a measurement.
{"formula": "ZrCu3", "space_group": "Pmmn", "property": "orbital make-up of the electronic states", "method": {"name": "r²SCAN, with Löwdin's projections of the states", "program": "our DFT code", "known_error": "In our tests on 61 crystals, our DFT code and VASP agreed within 0.05 eV on a centre and 1 point on a share nine times in ten, but another choice of orbitals often changes a share by 10 to 60% of itself, and typically moves a centre by 0.1 eV, or by 0.3 for an early metal's d and 0.7 for a metal's p."}, "notes": ["Our DFT code projects the states on free atoms' orbitals, made orthogonal by Löwdin's method, and our own script averages over energy, so counts and shares are approximate.", "A shell's centre is the mean energy of the middle 80% of its filled states, over all its element's atoms, and its marks are the means around their 10% and 90% points. Its count includes its share of the bonds, so a formally empty shell has one too.", "Energies are from the Fermi level, and states are counted down to −12 eV, or −17 for Zr 4d. A shell may have gaps between its marks, so its centre is a mean and needn't be a level. Weight in a distant band can pull a mark far out, and the centre too.", "Densities of states are of both spins, and are converged to about 5%, except beside narrow peaks and in dips. Those at the Fermi level are averaged over about 0.1 eV, so beside a steep edge they take in its tail.", "The rest of the states lies in shells that aren't named, such as most elements' outer s, or in no orbital, as between the atoms. Most metals' empty p shells aren't projected on, so their neighbours' counts and shares take in part of that weight."], "caution": "The crystal's structure or ground state is in some doubt; see the notes after the results.", "structure": {"origin_choice": 2, "cell": {"a": 4.432, "b": 5.701, "c": 4.493}, "sites": [["Zr", "2a", 0.25, 0.25, 0.1586], ["Cu", "2b", 0.25, 0.75, 0.1974], ["Cu", "4e", 0.25, 0.5108, 0.6626]], "relaxed_in": "r²SCAN", "starting_structure": "a calculated one from the Alexandria database"}, "values": {"filled_shells": {"Zr 4d": {"electrons_per_atom": 3.4, "centre_eV": -2.5, "lower_mark_eV": -5.1, "upper_mark_eV": -0.3}, "Cu 3d": {"electrons_per_atom": 9.7, "centre_eV": -3.31, "lower_mark_eV": -4.4, "upper_mark_eV": -2.3}}, "states_at_the_fermi_level_per_eV_per_atom": 0.57, "mean_states_per_eV_per_atom_in_ranges_from_the_fermi_level": {"−1.5 to 0 eV": 0.53, "−0.3 to 0 eV": 0.56, "0 to 0.3 eV": 0.48, "0 to 1.5 eV": 0.41}, "shares_at_the_fermi_level_percent": {"Zr 4d": 57, "Cu 3d": 16, "the rest": 27}, "states_at_the_fermi_level_per_eV_per_atom_of_its_element": {"Zr 4d": 1.3, "Cu 3d": 0.12}}, "ground_state": {"method": "r²SCAN", "program": "our DFT code", "energy_above_hull_meV_per_atom": 45, "magnetic_order": "none"}, "notes_on_the_results": {"notes": ["Within 1.5 eV of the Fermi level the density of states, per eV and atom and averaged over about 0.1 eV, is highest (0.59) at −0.10 eV. Within 1.5 eV of the Fermi level it is lowest (0.28) at +0.60 eV.", "The remaining notes are on the crystal's structure and ground state.", "Learned potentials relaxed some other structures of this formula and put them higher, and DFT didn't calculate them, so one may still be lower."]}, "run_times": {"this_property": ["Our DFT code, r²SCAN single point with density of states (8 atoms, 384 k-points, 2,700-point k-mesh for the density of states): 20 s on 16 vCPUs (AMD EPYC)."]}}